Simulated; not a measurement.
{"formula": "Mn2GeC", "space_group": "P6_3/mmc", "property": "plasma frequency and Fermi velocity", "method": {"name": "r²SCAN", "program": "The DFT code and BoltzTraP2 26.3.1", "known_error": "In our tests on 28 metals, its plasma frequencies missed the measured ones by 13% in the median and were mostly too high, most of all in the magnets Fe and FeSn, at 1.7 and 2.6 times the measured."}, "notes": ["BoltzTraP2 interpolated the bands from 1104 irreducible k-points. The sums over the Fermi surface are at 300 K, without spin–orbit coupling. The plasma frequency is Drude's, unscreened. All electrons are taken to have one mean free path λ, which isn't calculated. Correlations that make electrons heavier are left out.", "These are the figures of the magnetic order that is given, and can change much with that order.", "The remaining notes are on the crystal's structure and ground state.", "r²SCAN can give a metal moments that are too large, or that the real one lacks, and can choose the wrong order."], "caution": "Some of these results are doubtful; see the notes after them.", "values": {"plasma_frequency_eV": 1.44, "rms_fermi_velocity_1e5_m_per_s": 2.72, "resistivity_times_mean_free_path_1e-16_ohm_m2": 68.9, "lowest_plasma_frequency_eV": 1.42, "highest_plasma_frequency_eV": 1.48, "resistivity_times_mean_free_path_along_best_axis_1e-16_ohm_m2": 59.6, "resistivity_times_mean_free_path_along_worst_axis_1e-16_ohm_m2": 74.8}, "structure": {"cell": {"a": 2.958, "c": 11.844}, "sites": [["Mn", "4f", "1/3", "2/3", 0.5872], ["Ge", "2c", "1/3", "2/3", 0.25], ["C", "2a", 0, 0, 0]], "relaxed_in": "r²SCAN", "starting_structure": "a calculated one, made by putting other elements into a structure from the Materials Project or the Crystallography Open Database and relaxing it with the learned potential PET-OMat"}, "ground_state": {"method": "r²SCAN", "program": "dft", "energy_above_hull_meV_per_atom": 69, "magnetic_order": "antiferromagnetic"}, "notes_on_the_results": {"notes": ["The plasma frequency is 1.42 eV in the ab plane and 1.48 along c, with a root mean square of 1.44. On their own k-mesh, these sums have 0.12 states per eV and atom at the Fermi level.", "The resistivity times λ is 74.8 × 10⁻¹⁶ Ω m² in the ab plane and 59.6 along c, with a harmonic mean of 68.9.", "In this method it has few carriers, whose number rests on a slight overlap of the bands, so these figures are only rough."]}, "run_times": {"this_property": ["r²SCAN single point with band energies, 8 runs (8 atoms, 1,445 k-points, spin-polarised): from 13 s (bands at 90 k-points) to 28 s (bands at 320 k-points) on 16 vCPUs (AMD EPYC), summing to 3.1 min.", "BoltzTraP2, band interpolation and Boltzmann transport, 4 runs (8 atoms, 8 bands): from 8 s (208 irreducible k-points) to 27 s (1,104 irreducible k-points) on 4 vCPUs (AMD EPYC), summing to 57 s.", "Together these used 53 vCPU-minutes."]}}